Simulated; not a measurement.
{"material": "amorphous Y₀.₉Hf₀.₁O₁.₅₅ on GaN", "family": "amorphous insulators on GaN and silicon carbide", "design": {"channel": "GaN", "host": "Y", "guest": "Hf", "share": 0.1, "nitrogen": 0}, "what": "one cell of amorphous Y₀.₉Hf₀.₁O₁.₅₅", "formula": "Hf4Y36O62", "method": "Quenched from the melt with the learned potential PET-MAD, which also gave the vibrations, and relaxed with its cell in r²SCAN (our DFT code). The gap with vibrations is from one snapshot, so its difference from the gap at rest is noisy. A gap is at Γ. It passes over one filled level for every 20 anions, and up to as many empty ones that are spread over fewer than ten atoms. The optical permittivity is from r²SCAN in VASP.", "check_against_measurements": {"summary": "Barriers for holes were compared with 18 photoemission values from three groups, mostly of simple oxides on GaN. A change of insulator within one group's values was 0.63 eV off, against 1.03 eV for predicting no change, but among the metal oxides alone it was hardly better than predicting no change. Barriers for electrons failed the same check (1.6 eV off, no better than no change), and oxynitrides, the interface's own dipole and the other properties are unchecked.", "properties": {"barrier for holes": {"bar": "missed, with an error in a change of 0.63 eV, where 0.5 was allowed and predicting no change gives 1.03", "least_change_taken_as_resolved": "0.65 eV"}}, "failed": {"barrier for electrons": "an error in a change of 1.63 eV, against a bar of 0.50 and 1.60 for predicting no change"}}, "known_limit": "Against 12 measured cases on GaN and SiC, ten of this method's conduction edges were within about 0.8 eV, as often high as low. MgO's was about 3 eV too low, and that of an oxide of Al and Ti 1.5 eV too high. So a change in the barrier for electrons between insulators was no better than predicting none.", "caveats": ["By our own rule, a cell is partly crystallised if its cations' strongest Bragg peak is over half a perfect crystal's. Glassy ones have 0.15 to 0.4 of it, and some lie between.", "The hybrid's gaps of these glasses can miss those of real films by about 2 eV either way. Silica's is 9.9 eV against a measured 8.9 (Afanas'ev and Stesmans, 2000), and MgO's barriers on GaN are 2.3 eV for holes and 0.1 for electrons, against a measured 1.2 and 2.8 (Supardan and colleagues, 2019)."], "quench_ps": 14.1, "partly_crystallised": true, "density_g_cm3": 5.394, "optical_permittivity_zz": 3.831, "gap_ev": {"r2scan": 4.049, "hse06": 5.059, "dielectric_dependent_pbe0": 5.892, "dielectric_dependent_pbe0_with_vibrations": 5.775}, "cations": {"Hf": {"anions_around": 5.75, "median_bond_angstrom": 2.095}, "Y": {"anions_around": 6.306, "median_bond_angstrom": 2.287}}, "largest_force_left_ev_angstrom": 0.048, "structure_from_learned_potential": {"lattice_angstrom": [[11.478, 0.0, 0.0], [0.0, 11.478, 0.0], [0.0, 0.0, 11.478]], "sites_fractional": [["Hf", 0.8919, 0.2129, 0.1968], ["Y", 0.1991, 0.6088, 0.8291], ["O", 0.5362, 0.0898, 0.8561], ["Y", 0.988, 0.4354, 0.6133], ["Y", 0.138, 0.1574, 0.669], ["O", 0.3596, 0.3031, 0.0062], ["O", 0.2119, 0.0867, 0.0797], ["Y", 0.4296, 0.2816, 0.1883], ["O", 0.6413, 0.7478, 0.6662], ["O", 0.1574, 0.9443, 0.6874], ["Hf", 0.364, 0.0925, 0.4499], ["O", 0.8837, 0.7546, 0.9063], ["O", 0.475, 0.9592, 0.6714], ["Y", 0.0816, 0.1634, 0.9653], ["Y", 0.1676, 0.9009, 0.0351], ["Y", 0.7156, 0.648, 0.8786], ["Y", 0.8597, 0.9548, 0.0399], ["Y", 0.6337, 0.927, 0.7931], ["O", 0.2401, 0.1145, 0.8331], ["O", 0.8927, 0.6857, 0.3964], ["Y", 0.3663, 0.3783, 0.6302], ["O", 0.5775, 0.5891, 0.0195], ["O", 0.1644, 0.3358, 0.6053], ["O", 0.171, 0.7471, 0.4234], ["O", 0.624, 0.8056, 0.9325], ["Y", 0.5501, 0.8819, 0.5083], ["O", 0.3591, 0.6287, 0.2371], ["O", 0.7124, 0.0204, 0.6405], ["Hf", 0.4875, 0.6442, 0.6657], ["O", 0.0014, 0.812, 0.0976], ["Y", 0.8316, 0.1517, 0.7331], ["Y", 0.2054, 0.5925, 0.523], ["O", 0.7757, 0.0369, 0.8797], ["Y", 0.7107, 0.3067, 0.4126], ["Y", 0.6314, 0.0326, 0.2457], ["O", 0.5372, 0.4902, 0.5682], ["O", 0.0641, 0.5386, 0.9551], ["O", 0.3542, 0.9066, 0.9719], ["O", 0.9509, 0.2883, 0.0446], ["Y", 0.8205, 0.7069, 0.569], ["Y", 0.6571, 0.1876, 0.974], ["O", 0.3716, 0.191, 0.5911], ["O", 0.0371, 0.2417, 0.2965], ["O", 0.3323, 0.925, 0.4665], ["Y", 0.921, 0.5112, 0.3259], ["O", 0.2692, 0.3848, 0.2321], ["O", 0.331, 0.573, 0.9688], ["O", 0.3241, 0.5557, 0.6866], ["O", 0.8314, 0.4419, 0.4931], ["O", 0.9624, 0.0941, 0.6092], ["Y", 0.0074, 0.8569, 0.7854], ["O", 0.5731, 0.5505, 0.7915], ["Y", 0.6886, 0.4911, 0.1408], ["Y", 0.8476, 0.0018, 0.486], ["O", 0.5894, 0.3493, 0.0563], ["O", 0.002, 0.9493, 0.3705], ["Y", 0.456, 0.7344, 0.9808], ["O", 0.1785, 0.1056, 0.4733], ["O", 0.811, 0.3685, 0.248], ["Y", 0.0333, 0.7772, 0.2851], ["O", 0.3185, 0.4503, 0.4604], ["O", 0.5401, 0.0721, 0.4399], ["O", 0.6356, 0.5837, 0.299], ["O", 0.8353, 0.5236, 0.731], ["O", 0.7606, 0.1229, 0.1135], ["O", 0.0812, 0.5916, 0.6693], ["O", 0.5479, 0.3539, 0.3228], ["Y", 0.1335, 0.0733, 0.263], ["Y", 0.3185, 0.9156, 0.7775], ["Y", 0.6747, 0.416, 0.6918], ["Y", 0.5443, 0.1479, 0.6659], ["O", 0.3162, 0.1665, 0.3037], ["O", 0.023, 0.992, 0.9167], ["O", 0.0713, 0.4782, 0.4397], ["O", 0.755, 0.2996, 0.8405], ["O", 0.163, 0.7863, 0.8709], ["O", 0.7848, 0.1385, 0.3483], ["O", 0.9875, 0.0708, 0.136], ["O", 0.2012, 0.882, 0.2249], ["O", 0.5335, 0.86, 0.3062], ["Y", 0.2311, 0.5299, 0.1333], ["Y", 0.3751, 0.1129, 0.9734], ["Hf", 0.9507, 0.6479, 0.0449], ["Y", 0.9137, 0.4009, 0.8964], ["O", 0.6994, 0.2507, 0.6003], ["O", 0.7315, 0.8446, 0.458], ["O", 0.0042, 0.2624, 0.7881], ["O", 0.8353, 0.6352, 0.179], ["O", 0.514, 0.1174, 0.1187], ["O", 0.7508, 0.8992, 0.1828], ["Y", 0.1292, 0.9166, 0.5094], ["Y", 0.7175, 0.7513, 0.2883], ["O", 0.5034, 0.3241, 0.7584], ["O", 0.8177, 0.5312, 0.9896], ["Y", 0.1844, 0.3232, 0.3932], ["Y", 0.4762, 0.5284, 0.3791], ["Y", 0.3468, 0.7966, 0.3214], ["Y", 0.4754, 0.4363, 0.929], ["O", 0.4075, 0.7446, 0.7911], ["O", 0.9399, 0.8411, 0.6058], ["O", 0.0611, 0.5987, 0.1942], ["O", 0.4388, 0.7028, 0.4993]]}, "structure_after_r2scan": {"lattice_angstrom": [[11.266, -0.044, 0.087], [-0.044, 11.7, 0.253], [0.087, 0.253, 11.466]], "sites_fractional": [["Hf", 0.8987, 0.2228, 0.1946], ["Y", 0.1993, 0.6148, 0.824], ["O", 0.5465, 0.0939, 0.8591], ["Y", 0.9927, 0.4246, 0.6118], ["Y", 0.1393, 0.1465, 0.6644], ["O", 0.3545, 0.2935, 0.0082], ["O", 0.2188, 0.0765, 0.0817], ["Y", 0.4361, 0.2866, 0.182], ["O", 0.6329, 0.7398, 0.6599], ["O", 0.1612, 0.9455, 0.6867], ["Hf", 0.3637, 0.0912, 0.4476], ["O", 0.8785, 0.7558, 0.9066], ["O", 0.4799, 0.9576, 0.6805], ["Y", 0.0942, 0.1631, 0.9662], ["Y", 0.1822, 0.8896, 0.0489], ["Y", 0.7079, 0.6442, 0.8738], ["Y", 0.869, 0.9663, 0.0521], ["Y", 0.6372, 0.9335, 0.8095], ["O", 0.2413, 0.1276, 0.8313], ["O", 0.882, 0.6793, 0.4009], ["Y", 0.3549, 0.3631, 0.6398], ["O", 0.5678, 0.5782, 0.0093], ["O", 0.1618, 0.3203, 0.5888], ["O", 0.1732, 0.7409, 0.4216], ["O", 0.6112, 0.793, 0.927], ["Y", 0.5468, 0.88, 0.5161], ["O", 0.3116, 0.7115, 0.1434], ["O", 0.7166, 0.0192, 0.6503], ["Hf", 0.4833, 0.632, 0.6612], ["O", 0.9993, 0.8134, 0.1032], ["Y", 0.8329, 0.1559, 0.7381], ["Y", 0.2134, 0.5889, 0.5247], ["O", 0.7817, 0.0395, 0.8901], ["Y", 0.7195, 0.2946, 0.4153], ["Y", 0.6361, 0.0345, 0.2528], ["O", 0.5468, 0.4885, 0.5627], ["O", 0.0637, 0.5496, 0.9635], ["O", 0.362, 0.9096, 0.9622], ["O", 0.9614, 0.2914, 0.038], ["Y", 0.8214, 0.7059, 0.5778], ["Y", 0.6609, 0.1926, 0.9788], ["O", 0.3704, 0.1829, 0.5872], ["O", 0.0477, 0.2518, 0.2898], ["O", 0.3406, 0.922, 0.4649], ["Y", 0.9204, 0.512, 0.328], ["O", 0.3109, 0.4301, 0.2401], ["O", 0.3258, 0.5567, 0.9576], ["O", 0.325, 0.5355, 0.6931], ["O", 0.8347, 0.4261, 0.4939], ["O", 0.9623, 0.082, 0.6247], ["Y", 0.0051, 0.87, 0.7937], ["O", 0.5728, 0.5402, 0.7852], ["Y", 0.6777, 0.4943, 0.1432], ["Y", 0.8493, 0.9974, 0.4961], ["O", 0.5886, 0.3493, 0.0549], ["O", 1.0, 0.9441, 0.3784], ["Y", 0.4403, 0.7199, 0.9861], ["O", 0.1781, 0.091, 0.4715], ["O", 0.8151, 0.372, 0.2466], ["Y", 0.0295, 0.7788, 0.2917], ["O", 0.3217, 0.4452, 0.4713], ["O", 0.5445, 0.0737, 0.4416], ["O", 0.5872, 0.6105, 0.2665], ["O", 0.8317, 0.5313, 0.7238], ["O", 0.7651, 0.1296, 0.1197], ["O", 0.0863, 0.5755, 0.6697], ["O", 0.5658, 0.3577, 0.315], ["Y", 0.1346, 0.0751, 0.2675], ["Y", 0.3192, 0.9045, 0.7787], ["Y", 0.6788, 0.4128, 0.6877], ["Y", 0.5448, 0.1435, 0.6665], ["O", 0.3157, 0.1846, 0.3075], ["O", 0.0322, 0.9957, 0.9248], ["O", 0.0777, 0.4816, 0.4362], ["O", 0.7585, 0.3046, 0.8431], ["O", 0.1602, 0.7879, 0.8756], ["O", 0.7954, 0.137, 0.3522], ["O", 0.9913, 0.0803, 0.1424], ["O", 0.1973, 0.8962, 0.2429], ["O", 0.5332, 0.8658, 0.3136], ["Y", 0.2208, 0.5451, 0.1203], ["Y", 0.3804, 0.1086, 0.9725], ["Hf", 0.9416, 0.6528, 0.048], ["Y", 0.9165, 0.4091, 0.8947], ["O", 0.7029, 0.246, 0.6057], ["O", 0.7313, 0.8473, 0.4607], ["O", 0.9999, 0.2765, 0.7729], ["O", 0.8204, 0.6336, 0.1828], ["O", 0.516, 0.1196, 0.1227], ["O", 0.751, 0.9011, 0.1887], ["Y", 0.134, 0.9055, 0.5108], ["Y", 0.7078, 0.7527, 0.292], ["O", 0.5016, 0.3164, 0.7565], ["O", 0.815, 0.5318, 0.9911], ["Y", 0.1923, 0.3333, 0.3866], ["Y", 0.4809, 0.5074, 0.3845], ["Y", 0.349, 0.7972, 0.3161], ["Y", 0.47, 0.4306, 0.9221], ["O", 0.3871, 0.729, 0.7796], ["O", 0.9453, 0.836, 0.6122], ["O", 0.052, 0.6025, 0.1983], ["O", 0.4222, 0.6872, 0.4945]]}, "run_times": ["r²SCAN and HSE06 on the channel's crystal in our DFT code (4 atoms): 11 s on 16 vCPUs (Intel Xeon).", "melt, quench and vibrations of the glass with PET-MAD, 6 runs (102 atoms): 1,525 to 1,653 s each on 4 vCPUs (AMD EPYC).", "r²SCAN relaxation of the glass in our DFT code, 6 runs (102 atoms): 103 to 610 s each on 16 vCPUs (AMD EPYC, Intel Xeon).", "levels of the glass in our DFT code, once with HSE06 and twice with dielectric-dependent PBE0, 6 runs (102 atoms): 237 to 523 s each on 16 vCPUs (AMD EPYC).", "melt and quench of the insulator on the channel with PET-MAD, 10 runs (279 atoms): 675 to 1,800 s each on 16 vCPUs (AMD EPYC, Intel Xeon).", "r²SCAN relaxation of the stack in our DFT code, 10 runs (369 atoms): 361 to 795 s each on 16 vCPUs (AMD EPYC, Intel Xeon)."]}